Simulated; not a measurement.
{"formula": "Ta2Nb4C3P3", "space_group": "C2/c", "property": "relaxed structure and formation energy", "method": {"name": "r²SCAN", "program": "dft", "known_error": "On compounds other than oxides and halides in our tests, it missed measured formation enthalpies by 0.06 eV per atom and volumes by 1.6% on average. Its competing phases and elements may have used any of our builds. Put on one zero, their energies agreed within 0.13 meV per atom in nine of ten, but about one magnetic run in fifty ended in another state."}, "notes": ["A learned potential took the relaxation's first steps, and DFT finished it. No distortion of lower symmetry was looked for, except any that an order of spins or orbitals brings, so the crystal may be unstable against one.", "The values with spin–orbit coupling rest on a further run, with no atom moved. All the others leave it out.", "The hull is built from a list of measured and predicted phases of these elements, in the same method. Most of those were relaxed by a learned potential and then loosely by DFT, which in a few left the potential's cell as it was.", "In our tests the cohesive energies of 22 transition metals missed by 0.4 eV per atom on average, and a compound carries its elements' errors in proportion.", "The states at the Fermi level are averaged over about 0.1 eV.", "A label such as Nb1 counts that element's sites, in the structure's order.", "Our list of phases has no other structure of this formula, so none was compared."], "structure": {"cell": {"a": 9.908, "b": 5.723, "c": 11.978, "beta": 106}, "sites": [["Ta", "8f", 0.0516, 0.0847, 0.9007], ["Nb", "8f", 0.1166, 0.4199, 0.0994], ["Nb", "8f", 0.2152, 0.415, 0.4006], ["C", "4c", 0.25, 0.25, 0], ["C", "8f", 0.0813, 0.244, 0.5001], ["P", "4e", 0, 0.5837, 0.25], ["P", "8f", 0.1664, 0.0834, 0.2496]], "relaxed_in": "r²SCAN", "before_relaxation": {"source": "a calculated one from the Open Quantum Materials Database", "space_group": "C2/c", "cell": {"a": 9.897, "b": 5.72, "c": 12.096, "beta": 105.84}, "sites": [["Ta", "8f", 0.0513, 0.0847, 0.9004], ["Nb", "8f", 0.1167, 0.4192, 0.0999], ["Nb", "8f", 0.2153, 0.4152, 0.4001], ["C", "4c", 0.25, 0.25, 0], ["C", "8f", 0.0815, 0.2443, 0.5], ["P", "4e", 0, 0.5842, 0.25], ["P", "8f", 0.1663, 0.083, 0.2497]]}}, "values": {"formation_energy_eV_per_atom": -0.876, "energy_above_hull_meV_per_atom": 31, "cohesive_energy_eV_per_atom": 7.1, "band_gap_eV": 0.0, "states_at_fermi_level_per_eV_per_atom": 0.32, "unenhanced_sommerfeld_coefficient_mJ_per_K2_per_mol_of_atoms": 0.75, "density_g_per_cm3": 8.77, "volume_Å3_per_atom": 13.6, "magnetic_order": "none", "formation_energy_with_spin_orbit_eV_per_atom": -0.873, "band_gap_with_spin_orbit_eV": 0.0, "states_at_fermi_level_with_spin_orbit_per_eV_per_atom": 0.32, "dimensions_of_bonding": 3, "is_polar": false, "nearest_neighbours_Å": {"Ta–C": 2.2, "Nb–C": 2.23, "Ta–P": 2.57}, "neighbours": {"Ta": "3 C (2 at 2.20 and 1 at 2.21 Å), 3 P (2 at 2.57 and 1 at 2.59 Å), 8 Nb (2 at 2.99, 4 at 3.29 and 2 at 3.33 Å) and 2 Ta at 3.00 and 3.47 Å [TaC₃P₃ octahedron, angles 80 to 96°]", "Nb1 and Nb2": "3 C at 2.23 to 2.24 Å, 3 P at 2.57 to 2.59 Å, 6 Nb at 2.97 to 3.47 Å and 4 Ta at 2.99 to 3.33 Å [NbC₃P₃ octahedron, angles 80 to 97°]", "C1": "2 Ta at 2.21 Å and 4 Nb at 2.23 Å", "C2": "2 Ta at 2.20 Å and 4 Nb (2 at 2.23 and 2 at 2.24 Å)", "P1 and P2": "2 Ta at 2.57 to 2.59 Å and 4 Nb at 2.57 to 2.59 Å"}, "lowest_mixture_of_other_formulas": [{"formula": "Nb3CP2", "space_group": "P6_3/mmc", "share_of_atoms": 0.5, "formation_energy_eV_per_atom": -0.986, "structure_is_from": "our own calculations"}, {"formula": "TaC", "space_group": "Fm-3m", "share_of_atoms": 0.333, "formation_energy_eV_per_atom": -0.688, "structure_is_from": "the Materials Project"}, {"formula": "NbP", "space_group": "I4_1md", "share_of_atoms": 0.167, "formation_energy_eV_per_atom": -1.107, "structure_is_from": "the Materials Project"}], "energy_above_that_mixture_meV_per_atom": 31}, "notes_on_the_results": {"notes": ["Through its 3 C and 3 P, Ta shares a face with 1 Ta, edges with 1 Ta and 8 Nb, and corners with 1 Ta (Ta–C–Ta 180°) and 8 Nb. Through its 3 C and 3 P, each Nb shares a face with 1 Nb, edges with 4 Ta and 5 Nb, and corners with 4 Ta and 5 Nb (Nb–C/P–Nb 136 to 180°).", "The formation energy is relative to bcc Ta, bcc Nb, graphite and black P (measured enthalpies usually start from red P or else from white P, which lies higher).", "No lower state came from starting with parallel spins."]}, "run_times": {"relaxation_and_ground_state": ["The learned potential PET-MAD, first guess at the structure, which DFT may not use (24 atoms): 12 s on 4 vCPUs (AMD EPYC).", "r²SCAN single point (24 atoms, 32 k-points, spin-polarised): 25 s on 4 vCPUs (AMD EPYC).", "r²SCAN single point, 4 runs (24 atoms): from 7 s (96 k-points, light settings) to 22 s (288 k-points) on 16 vCPUs, summing to 52 s.", "r²SCAN relaxation (24 atoms, 144 k-points, 6 steps): 20 s on 16 vCPUs (AMD EPYC).", "r²SCAN single point with band energies (24 atoms, 144 k-points, bands at 219 k-points): 29 s on 16 vCPUs (AMD EPYC).", "r²SCAN single point with density of states (24 atoms, 64 k-points, 512-point k-mesh for the density of states): 20 s on 16 vCPUs (AMD EPYC).", "r²SCAN+SOC single point with density of states (24 atoms, 64 k-points, 512-point k-mesh for the density of states): 88 s on 16 vCPUs (AMD EPYC).", "Together these used 58 vCPU-minutes."]}}